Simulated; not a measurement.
{"formula": "YAgSe2", "space_group": "P2_12_12_1", "property": "large polarons", "method": {"name": "r²SCAN, by Fröhlich's model and Feynman's solution of it, from the band masses, the Born charges and the vibrations at Γ", "program": "dft", "known_error": "In our tests on six simple semiconductors and halides, the electrons' coupling lay within 20% of the value that follows from measurements in five (listed by Devreese, arXiv:cond-mat/0004497) and was half of it in CuCl (whose measured phonon we took from memory), and holes, edges of d or f bands and compounds of Pb, Bi or Po weren't tested."}, "notes": ["Spin–orbit coupling is left out. Where an edge is made of the levels of Se, other than s levels, it can change that carrier's mass severalfold, and the other values change with the mass.", "Masses are in electron masses, at the polar phonons' energy from each band edge, and α is the Fröhlich coupling. The model leaves out short-range forces, which can trap a carrier whatever its α.", "The remaining notes are on the crystal's structure and ground state.", "A real form can lie above another if it is made at high pressure or temperature. DFT can also misrank two forms, as r²SCAN puts rutile above anatase, and hcp Co above bcc.", "r²SCAN puts Cu's and Ag's filled d levels too high, so such a compound's gap is typically 0.6 to 1.1 eV too narrow, and can close."], "structure": {"cell": {"a": 4.243, "b": 6.821, "c": 13.787}, "sites": [["Ag", "4a", 0.005, 0.2051, 0.3743], ["Y", "4a", 0.2302, 0.7055, 0.3725], ["Se", "4a", 0.2305, 0.5905, 0.7262], ["Se", "4a", 0.2349, 0.991, 0.5258]], "relaxed_in": "r²SCAN", "starting_structure": "a calculated one from the Materials Project"}, "values": {"electron_frohlich_coupling": 1.65, "electron_polaron_binding_meV": 44, "electron_polaron_mass_m_e": 1.4, "hole_frohlich_coupling": 1.24, "hole_polaron_binding_meV": 33, "hole_polaron_mass_m_e": 0.71, "mean_longitudinal_polar_phonon_meV": 26}, "ground_state": {"method": "r²SCAN", "program": "dft", "energy_above_hull_meV_per_atom": 10, "magnetic_order": "none"}, "notes_on_the_results": {"notes": ["ε∞ is 7.61 and ε₀ is 16.2, and 1/ε∞ − 1/ε₀, as a mean over directions, is 0.0697. The longitudinal polar modes that screen most lie between 22 and 28 meV.", "Electrons, at Γ: the conductivity mass is 0.95, and α uses ⟨√m⟩² = 1.1, over 2 bands. Summed over the polar modes, α is 1.65, and with a mean phonon of 26 meV the length √(ħ/2mω) is 11.7 Å. The polaron is bound by 43.8 meV, and its mass is 1.4. With the band's anisotropy, the coupling is taken to add to the polaron's mass as α = 1.96 would in a round band. The bands' mixing, which is left out, would make the polaron heavier. By direction and band, the masses run from about 0.21 to 2.4 or more, so one mass stands for them only roughly.", "Holes, at Γ: the conductivity mass is 0.57, and α uses ⟨√m⟩² = 0.58. Summed over the polar modes, α is 1.24, and with a mean phonon of 26 meV the length √(ħ/2mω) is 15.9 Å. The polaron is bound by 32.6 meV, and its mass is 0.71.", "The remaining notes are on the crystal's structure and ground state.", "The crystal lies 10 meV per atom above another structure of this formula, one built by analogy with a form of YAgTe₂, in space group P-42_1m."]}, "run_times": {"this_property": ["r²SCAN DFPT Γ-point phonons, permittivity and Born charges with their ground state (16 atoms, 48 k-points, further k-points of its own for the field's response): 3.0 min on 16 vCPUs (AMD EPYC).", "r²SCAN single point with band energies (16 atoms, 24 k-points, bands at 56 k-points): 19 s on 16 vCPUs (AMD EPYC).", "Together these used 52 vCPU-minutes."]}}